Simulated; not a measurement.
{"formula": "LaMgCu2Zn", "space_group": "I-4m2", "property": "orbital make-up of the electronic states", "method": {"name": "r²SCAN, with Löwdin's projections of the states", "program": "our DFT code", "known_error": "In our tests on 61 crystals, our DFT code and VASP agreed within 0.05 eV on a centre and 1 point on a share nine times in ten, but another choice of orbitals often changes a share by 10 to 60% of itself, and typically moves a centre by 0.1 eV, or by 0.3 for an early metal's d and 0.7 for a metal's p."}, "notes": ["Our DFT code projects the states on free atoms' orbitals, made orthogonal by Löwdin's method, and our own script averages over energy, so counts and shares are approximate.", "A shell's centre is the mean energy of the middle 80% of its filled states, over all its element's atoms, and its marks are the means around their 10% and 90% points. Its count includes its share of the bonds, so a formally empty shell has one too.", "In our tests against measurement (in arXiv:1505.05245 and arXiv:2007.11150), r²SCAN put the d states of Zn and Cd 1.6 to 3.2 eV too high.", "Energies are from the Fermi level, and states are counted down to −12 eV, or −17 for La 5d and Zn 3d. A shell may have gaps between its marks, so its centre is a mean and needn't be a level. Weight in a distant band can pull a mark far out, and the centre too.", "Densities of states are of both spins, and are converged to about 5%, except beside narrow peaks and in dips. Those at the Fermi level are averaged over about 0.1 eV, so beside a steep edge they take in its tail.", "The d shell of La is wide enough to take in part of the neighbours' states, so its weight in the filled states and at the Fermi level can be too high.", "The f shell of La is empty in the free atom, so its count is mixed in from other states, and its weight in the filled states and at the Fermi level depends much on the projection."], "caution": "Some of these results are doubtful; see the notes after them.", "values": {"filled_shells": {"La 5d": {"electrons_per_atom": 2.6, "centre_eV": -2.07, "lower_mark_eV": -4.8, "upper_mark_eV": -0.2}, "La 4f": {"electrons_per_atom": 0.2, "centre_eV": -1.66, "lower_mark_eV": -3.7, "upper_mark_eV": -0.1}, "Cu 3d": {"electrons_per_atom": 9.8, "centre_eV": -3.22, "lower_mark_eV": -3.7, "upper_mark_eV": -2.7}, "Zn 3d": {"electrons_per_atom": 10.0, "centre_eV": -7.33, "lower_mark_eV": -7.4, "upper_mark_eV": -7.2}}, "states_at_the_fermi_level_per_eV_per_atom": 0.64, "mean_states_per_eV_per_atom_in_ranges_from_the_fermi_level": {"−1.5 to 0 eV": 0.45, "−0.3 to 0 eV": 0.6, "0 to 0.3 eV": 0.61, "0 to 1.5 eV": 0.58}, "shares_at_the_fermi_level_percent": {"La 5d": 39, "Cu 3d": 6, "La 4f": 4, "the rest": 51}, "states_at_the_fermi_level_per_eV_per_atom_of_its_element": {"La 5d": 1.25, "La 4f": 0.14, "Cu 3d": 0.089, "Zn 3d": 0.007}}, "structure": {"cell": {"a": 4.035, "c": 11.879}, "sites": [["La", "2a", 0, 0, 0], ["Mg", "2c", 0, 0.5, 0.25], ["Cu", "4e", 0, 0, 0.394], ["Zn", "2d", 0, 0.5, 0.75]], "relaxed_in": "r²SCAN", "starting_structure": "a calculated one from the Alexandria database"}, "ground_state": {"method": "r²SCAN", "program": "our DFT code", "energy_above_hull_meV_per_atom": 50, "magnetic_order": "none"}, "notes_on_the_results": {"notes": ["Within 1.5 eV of the Fermi level the density of states, per eV and atom and averaged over about 0.1 eV, is highest (0.87) at +0.85 eV. It stays above half of that from −1.13 to +1.08 eV. Within 1.5 eV of the Fermi level it is lowest (0.25) at −1.45 eV.", "The rest of the states lies in shells that aren't named, such as most elements' outer s, or in no orbital, as between the atoms. At the Fermi level it is so large that the named shells are a poor description. Most metals' empty p shells aren't projected on, so their neighbours' counts and shares take in part of that weight."]}, "run_times": {"this_property": ["Our DFT code, r²SCAN single point with density of states (5 atoms, 9×9×9 k-mesh, 17×17×17 k-mesh for the density of states): 73 s on 4 vCPUs (AMD EPYC)."]}}